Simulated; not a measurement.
{"title": "A matched pair for the selective deposition of Ru: RuCp₂, with no inhibitor, on Ru(0001) and on InGaZnO₄", "precursor": "RuCp₂ [bis(cyclopentadienyl)ruthenium]", "co-reactant": "H₂ [hydrogen]", "series": ["Selective deposition: each precursor, with no inhibitor, on two surfaces. The first is bare Ru(0001), and the second is amorphous InGaZnO₄ with 6.9 OH per nm²", "Selective deposition: RuCp₂ [bis(cyclopentadienyl)ruthenium], with no inhibitor, on two surfaces. The first is bare Ru(0001), and the second is each member in turn"], "method": "Plane-wave PAW DFT, on periodic slabs. Learned potentials quenched any glass and proposed the poses and paths, and r²SCAN+rVV10 refined the lowest, so it gives the structures, bond lengths and charges. The other functionals' energies are single points on those structures, with hybrids only where the slab has a gap. A lower pose or path may exist, and only a few sorts of first reaction were searched.", "known_errors": "Such calculations failed our test of whether they predict a measured selectivity. A kinetic rule, which we fixed beforehand, turned their energies into a call of growth on one surface, on the other, or with no selectivity. It was right for 22 of 50 published cases (44%), where always saying “no selectivity” is right for 25. Of the 25 selective cases it got 6 and had 3 backwards, and it called 9 of the other 25 selective. Where all the functionals agreed it was right for 19 of 38. On 24 further cases it got 11, as does that same guess. This tests the slabs, the energies and that rule together, and says nothing of any one energy's accuracy. The simpler comparisons of rates that are given here weren't tested themselves, and neither they nor the methods' agreement should be read as a forecast of whether or where a film grows. Each surface is one small, ideal patch, which is taken to stay as it is. A rate is that of the most reactive site that was found, however scarce, so a face with few such sites can seem as reactive as one with many. Steps, grain boundaries, dirt, later reactions, the precursor's decomposition in the gas and the growth of nuclei are left out, so a ratio of first steps' rates isn't a film's selectivity. This method's transition states missed our check against measurements: r²SCAN+rVV10 put 18 of 19, mostly of small molecules on silicon and metals, lower against the gas than experiments do, and was off by 0.38 eV on average (76% of their mean size, or 3.7 decades in a rate at 250 °C), and rev-vdW-DF2 by 0.30 eV (59%). A second check judged r²SCAN+rVV10's mean errors by pass marks that we fixed beforehand. Its measurements are mostly of small molecules, and its desorptions mostly of weakly bound ones, near 200 K. The 55 free-energy barriers to desorption from metals were 22% off, mostly too high, which passes, but is no better than guessing one value for all (rev-vdW-DF2 was 30% off, mostly too low, and misses). Without Au and Ag r²SCAN+rVV10's error is 32%, which would miss. The 31 on bare oxides and graphite were 18% off, which passes (rev-vdW-DF2 was 29% off, and misses). The 20 prefactors of desorption were 1.5 decades off, mostly too high, which only just passes, but is no better than guessing one value for all. The 16 free-energy barriers to a first reaction on metals were 26% off, mostly too low, which misses (rev-vdW-DF2 was 26% off, mostly too low, and misses). The 14 free-energy barriers to a layer's decomposition on metals were 51% off, mostly too high, which misses, and is no better than guessing one value for all (rev-vdW-DF2 was 50% off, and misses). The worst was four times too high, in a perfect layer that left its fragments no free site, and 3 more layers gave no value. The 10 chances that a precursor reacts at a collision were 4.2 decades off, too high in 8, which misses, and is no better than guessing one value for all (rev-vdW-DF2 was 4.0 decades off, too high in 8, and misses). About half of those references are our estimates from the dose that saturates a face, whereas the calculation is for its best site. The 12 chances that H₂ or CH₄ reacts at a collision with a metal were 1.6 decades off, too high in 12, which passes (rev-vdW-DF2 was 1.0 decades off, too high in 10, and passes). The 43 full layers' densities were 27% off, which misses. On metals the outcome was right for 42 of 43 molecules that react on heating, and 18 of 27 that leave whole, which misses. Another 5 of its slowest cases hadn't ended. No rate was checked for a precursor of Mo, Ru or Hf, on a native oxide, or for any precursor on a layer. The InGaZnO₄ slab isn't in its lowest form. The values here count from the slab as it was prepared, unless they say otherwise.", "definitions": "Energies are electronic ones, in eV, with no zero-point term. A binding energy, a top and a reaction energy count from the surface and the molecule apart, and are negative where they lie lower. A reaction's top is its highest saddle, or what stands in for one, and its products may lie higher still. Its barrier is that top above the whole molecule's bound state, as it's given. No barrier was searched between that state and the gas or a path's start, so the desorption barrier is taken as the binding's size. A reaction's values are those of the site where its path was followed, and its product may lie lower at another. A table of the fastest reaction's rates takes each method's own fastest at each temperature. A star marks what is bound to the surface, and ·H a molecule or ligand that has taken up a hydrogen.", "rates": {"about": "Rates are by transition-state theory, from each named method's energies on r²SCAN+rVV10's structures, with a value for each temperature. The spread is the range of the methods' logarithms. rev-vdW-DF2 and optB88-vdW are close kin, so their agreement shows little. Gases are ideal, with their translation, rigid rotation, symmetry number and spin. Calculated vibrations are r²SCAN+rVV10's harmonic ones, of the whole molecule and of the surface's light atoms that it engages. A small imaginary one counts as real, and any under 50 cm⁻¹ is raised to that. Estimated vibrations come from a rule of ours, which turns a gas's rigid motions into soft vibrations and is fitted to calculated ones, so their prefactors are only typical ones. On 919 calculated states, most of them outside that fit, it misses the free energy's thermal part by 12% on average (about 13-fold in a rate at 280 °C), and by far more with bulky ligands, so it's shifted to match a like calculated state where there is one. Every site is taken to cover 0.2 nm², to match the calculated one, to ignore its neighbours and to trap each molecule that strikes it while it's empty. Desorption follows from that by detailed balance. “At once” marks a constant over kT/h, about 10¹³ s⁻¹, where this theory fails and no spread is given. A reaction's rate is how fast an unreacted site is converted for good, if that were its only reaction. A product can fall back until its by-product leaves, or until a further step uses it up, which is assumed to take a second. Only the time that a site spends unreacted is counted, so a rate can exceed that step's. An H atom that splits off an arriving molecule on a metal is assumed not to return. The rate includes the wait for a molecule, so it can't exceed the collisions, and methods that all reach that limit may still differ on the barrier. Tunnelling, other conformers and a weakly bound molecule's free gliding are left out, so the spread isn't the whole error. These are single steps on an ideal face, and not rates of growth.", "celsius": [150, 250, 350], "pressures_Pa": {"precursor": 10, "co-reactant": 100}}, "surfaces": {"Ru(0001)": {"is": "bare Ru(0001)", "work_function_eV": {"r²SCAN+rVV10": 5.15}}, "InGaZnO₄": {"is": "amorphous InGaZnO₄ with 6.9 OH per nm²", "note": "This is one patch of 1.2 nm² of one glass, whose sites differ from each other and from other patches'.", "slab's_band_edges_from_the_vacuum_eV": {"r²SCAN+rVV10": {"highest_filled": -5.87, "lowest_empty": -3.96}, "HSE06-D3(BJ)": {"highest_filled": -6.7, "lowest_empty": -3.64}}}}, "precursor_on_the_clean_surfaces": {"Ru(0001)": {"cell": "1.01 nm², 64 atoms before the gas, 3×3 k-points and 510 eV", "doubts": ["Some of these results are doubtful; see the notes after them."], "whole_molecule": {"shortest_distances_Å": {"its Ru to the face's Ru": 2.47, "its C to the face's Ru": 2.13}, "its_most_stretched_bond": "Ru–C, by 111%", "bader_charge_of_the_bound_molecule_e": -0.47, "binding_energy_eV": {"r²SCAN+rVV10": -2.71, "rev-vdW-DF2": -2.33, "optB88-vdW": -2.21, "spread": "0.50 eV (18%)"}, "vibrations": "calculated"}, "fastest_reaction_by_r²SCAN+rVV10_at_250_C": {"equation": "RuCp₂ → C₁₀H₉Ru* + H*, by C–H scission", "doubts": ["Some of these results are doubtful; see the notes after them."], "sort": "scission of one of its C–H bonds", "lengths_at_its_top_Å": {"C–H, parting": 1.55}, "bader_charge_of_the_gas's_atoms_at_its_end_e": -0.76, "vibrations": "calculated", "log10_prefactor_per_second_at_250_C": 12.5, "notes_on_the_results": {"doubts": ["By r²SCAN+rVV10 at 250 °C its H could return within a second, so its rate holds only if that H is carried off."]}}, "log10_rate_of_the_fastest_reaction_per_site_per_second": {"r²SCAN+rVV10": [4.2, 4.2, 4.1], "rev-vdW-DF2": [4.2, 4.2, 4.1], "optB88-vdW": [4.2, 4.2, 4.1], "spread": [0.0, 0.0, 0.0]}, "notes_on_the_results": {"doubts": ["The bound molecule comes within 2.9 Å of its periodic image, so its energy includes that contact.", "The bound molecule has a bond far longer than in the gas (Ru–C, by 111%), so it's only loosely called whole. Its binding, and the barriers that count from it, are those of a molecule that has already opened or partly come apart."]}}}, "co_reactant_on_the_clean_surface": {"Ru(0001)": {"cell": "1.01 nm², 64 atoms before the gas, 3×3 k-points and 510 eV", "doubts": ["Some of these results are doubtful; see the notes after them."], "whole_molecule": {"shortest_distances_Å": {"its H to the face's Ru": 1.7}, "its_most_stretched_bond": "H–H, by 28%", "bader_charge_of_the_bound_molecule_e": -0.07, "binding_energy_eV": {"r²SCAN+rVV10": -0.68, "rev-vdW-DF2": -0.51, "optB88-vdW": -0.43, "spread": "0.25 eV (37%)"}, "vibrations": "calculated", "desorption": {"log10_prefactor_per_second_at_250_C": 14.7, "log10_rate_constant_per_second": {"r²SCAN+rVV10": [7.1, 8.5, 9.5], "rev-vdW-DF2": [9.1, 10.2, 10.9], "optB88-vdW": [10.1, 11.0, 11.6], "spread": [3.0, 2.5, 2.1]}}}, "fastest_reaction_by_r²SCAN+rVV10_at_250_C": {"equation": "H₂ → H* + H*", "doubts": ["Some of these results are doubtful; see the notes after them."], "sort": "scission of its H–H bond", "lengths_at_its_top_Å": {"H–H, parting": 1.17}, "bader_charge_of_the_gas's_atoms_at_its_end_e": -0.56, "barrier_eV": {"r²SCAN+rVV10": 0.02, "rev-vdW-DF2": 0.03, "optB88-vdW": 0.04, "spread": "0.02 eV"}, "top_eV": {"r²SCAN+rVV10": -0.66, "rev-vdW-DF2": -0.48, "optB88-vdW": -0.38, "spread": "0.28 eV (42%)"}, "reaction_energy_eV": {"r²SCAN+rVV10": -1.38, "rev-vdW-DF2": -1.17, "optB88-vdW": -1.04, "spread": "0.34 eV (25%)"}, "vibrations": "calculated", "notes_on_the_results": {"doubts": ["By r²SCAN+rVV10 at 250 °C its H could return within a second, so its rate holds only if that H is carried off."]}}, "log10_rate_of_the_fastest_reaction_per_site_per_second": {"r²SCAN+rVV10": [6.3, 6.2, 6.2], "rev-vdW-DF2": [6.3, 6.2, 6.2], "optB88-vdW": [6.3, 6.2, 6.2], "spread": [0.0, 0.0, 0.0]}, "notes_on_the_results": {"doubts": ["The bound molecule has a bond far longer than in the gas (H–H, by 28%), so it's only loosely called whole."]}}}, "comparison": {"about": "These are calculated steps on ideal slabs, and no forecast of whether or where a film grows, even where the methods agree. A rule that we built on such steps called 22 of 50 published cases of selective deposition rightly (44%), where always saying “no selectivity” gets 25. What follows comes from the same states as the rates above. The precursor's uptake is how often an empty site gains it for at least a second. Where the bound molecule stays that long, every collision is assumed to count, less any that a calculated saddle before that state turns back. Otherwise it's the collisions times the chance of its likeliest reaction that leaves its central atom there. It has a range where a product can fall back or carry that atom off, or where the whole molecule, if it ignored its neighbours, would fill most sites but leaves within a second, as the further step that uses that state up takes a second or no time. Where r²SCAN+rVV10 has a by-product leave within that second, its calculated exit is the further step, and gives no range.", "log10_of_the_precursor's_uptake_on_Ru(0001)_over_that_on_InGaZnO₄": {"r²SCAN+rVV10": [16.5, 13.9, 12.3], "rev-vdW-DF2": [17.1, 14.7, 13.1], "optB88-vdW": [13.1, 11.4, 10.2], "spread": [4.0, 3.3, 2.9]}, "at_250_C": "By r²SCAN+rVV10, on Ru(0001) the precursor binds by 2.7 eV and stays, and is assumed to be taken up at every collision, which is an upper limit, as any barrier on its way in is left out. On Ru(0001) its bound state already has a bond far longer than in the gas, and so is partly reacted. On InGaZnO₄ the precursor is taken up by reacting (O–H* + RuCp₂ → O–Ru(C₅H₅)* + CpH (one of its paths)), at about 10^-10 s⁻¹. Its calculated uptake is at least tenfold faster on Ru(0001) by all 3 methods."}}